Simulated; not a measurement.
{"formula": "Ti2NbGe", "space_group": "P4/mmm", "property": "orbital make-up of the electronic states", "method": {"name": "r²SCAN, with Löwdin's projections of the states", "program": "our DFT code", "known_error": "In our tests on 61 crystals, our DFT code and VASP agreed within 0.05 eV on a centre and 1 point on a share nine times in ten, but another choice of orbitals often changes a share by 10 to 60% of itself, and typically moves a centre by 0.1 eV, or by 0.3 for an early metal's d and 0.7 for a metal's p."}, "notes": ["Our DFT code projects the states on free atoms' orbitals, made orthogonal by Löwdin's method, and our own script averages over energy, so counts and shares are approximate.", "A shell's centre is the mean energy of the middle 80% of its filled states, over all its element's atoms, and its marks are the means around their 10% and 90% points. Its count includes its share of the bonds, so a formally empty shell has one too.", "Energies are from the Fermi level, and states are counted down to −17 eV. A shell may have gaps between its marks, so its centre is a mean and needn't be a level. Weight in a distant band can pull a mark far out, and the centre too.", "Densities of states are of both spins, and are converged to about 5%, except beside narrow peaks and in dips. Those at the Fermi level are averaged over about 0.1 eV, so beside a steep edge they take in its tail.", "The rest of the states lies in shells that aren't named, such as most elements' outer s, or in no orbital, as between the atoms. Most metals' empty p shells aren't projected on, so their neighbours' counts and shares take in part of that weight."], "values": {"filled_shells": {"Ti 3d": {"electrons_per_atom": 2.9, "centre_eV": -1.37, "lower_mark_eV": -3.8, "upper_mark_eV": -0.3}, "Nb 4d": {"electrons_per_atom": 4.4, "centre_eV": -1.47, "lower_mark_eV": -3.2, "upper_mark_eV": -0.4}, "Ge 4s": {"electrons_per_atom": 1.4, "centre_eV": -9.03, "lower_mark_eV": -10.3, "upper_mark_eV": -5.7}, "Ge 4p": {"electrons_per_atom": 3.1, "centre_eV": -3.0, "lower_mark_eV": -5.1, "upper_mark_eV": -0.8}}, "states_at_the_fermi_level_per_eV_per_atom": 0.77, "mean_states_per_eV_per_atom_in_ranges_from_the_fermi_level": {"−1.5 to 0 eV": 1.21, "−0.3 to 0 eV": 0.92, "0 to 0.3 eV": 0.58, "0 to 1.5 eV": 0.69}, "shares_at_the_fermi_level_percent": {"Ti 3d": 61, "Nb 4d": 22, "Ge 4p": 8, "the rest": 8}, "states_at_the_fermi_level_per_eV_per_atom_of_its_element": {"Ti 3d": 0.95, "Nb 4d": 0.68, "Ge 4s": 0.012, "Ge 4p": 0.25}}, "structure": {"cell": {"a": 3.348, "c": 5.841}, "sites": [["Ti", "2g", 0, 0, 0.2582], ["Nb", "1c", 0.5, 0.5, 0], ["Ge", "1d", 0.5, 0.5, 0.5]], "relaxed_in": "r²SCAN", "starting_structure": "a calculated one from the Alexandria database"}, "ground_state": {"method": "r²SCAN", "program": "our DFT code", "energy_above_hull_meV_per_atom": 93, "magnetic_order": "none"}, "notes_on_the_results": {"notes": ["Within 1.5 eV of the Fermi level the density of states, per eV and atom and averaged over about 0.1 eV, is highest (1.57) at −0.60 eV. It stays above half of that from −1.63 to −0.03 eV, which reaches beyond those 1.5 eV. Within 1.5 eV of the Fermi level it is lowest (0.44) at +0.30 eV."]}, "run_times": {"this_property": ["Our DFT code, r²SCAN single point with density of states (4 atoms, 726 k-points, 4,400-point k-mesh for the density of states): 32 s on 4 vCPUs (Intel Xeon)."]}}